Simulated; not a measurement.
{"formula": "Sr3PbNiO6", "space_group": "R-3c", "property": "Bader charges", "method": {"name": "r²SCAN+U (U = 2.4 eV on Ni), with Bader's analysis of the density", "program": "our DFT code", "known_error": "In our tests on over 100 crystals, our DFT code's and VASP's mean charges of an element differed by 0.01 e in the median, and by about 0.3 e at most, in perchlorates, where our DFT code's match a calculation with all the electrons."}, "notes": ["A Bader charge is not an oxidation state: in a salt it's usually smaller, and in an alloy it also counts how the atoms share the space.", "Our own script averages the atoms' charges, and gives any maximum of the density on a bond between two like atoms of a non-metal or metalloid to those atoms.", "The values leave out spin–orbit coupling.", "The remaining notes are on the crystal's structure and ground state.", "In our tests on oxides of divalent Mn or Ni, the gap in r²SCAN with a U was mostly too narrow, by up to 1.8 eV.", "r²SCAN+U can choose the wrong magnetic order, or give one to a crystal that really has none."], "values": {"mean_charges_e": {"Sr": 1.59, "Pb": 1.91, "Ni": 1.22, "O": -1.32}, "mean_basin_volumes_Å3": {"Sr": 16.1, "Pb": 15.5, "Ni": 8.6, "O": 13.7}}, "structure": {"cell": {"a": 9.711, "c": 11.369}, "sites": [["Sr", "18e", 0.3723, 0, 0.25], ["Pb", "6a", 0, 0, 0.25], ["Ni", "6b", 0, 0, 0], ["O", "36f", 0.0202, 0.1766, 0.3836]], "relaxed_in": "r²SCAN+U (U = 2.4 eV on Ni)", "starting_structure": "a calculated one from the Materials Project"}, "ground_state": {"method": "r²SCAN+U", "program": "our DFT code", "energy_above_hull_meV_per_atom": 0, "magnetic_order": "antiferromagnetic"}, "run_times": {"this_property": ["Our DFT code, r²SCAN+U single point with Bader charges (44 atoms, 64 k-points, spin-polarised): 88 s on 16 vCPUs (AMD EPYC)."]}}